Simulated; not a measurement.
{"formula": "MnIr3", "space_group": "I4/mmm", "property": "Mössbauer parameters", "of": {"nucleus": "193Ir"}, "method": {"name": "r²SCAN", "program": "dft", "known_error": "These runs use the DFT code's usual PAW data, as the ground state did."}, "notes": ["The hyperfine field rests on the calculated magnetic order, leaves out its orbital and dipolar parts, which can be as large, and isn't given as a value. It has hardly been tested at this nucleus, and may be several times off.", "Spin–orbit coupling is left out, which can move the gradients at and beside Ir. In our tests it moved some heavy elements' by next to nothing, and Bi's in Bi₂Se₃ by over half.", "The gradients are those of the magnetic state, whose order, uneven filling of the orbitals or slight distortion can give a site a gradient or an asymmetry that the structure's symmetry forbids.", "The remaining notes are on the crystal's structure and ground state.", "r²SCAN can give a metal moments that are too large, or that the real one lacks, and can choose the wrong order."], "caution": "The crystal's structure or ground state is in some doubt; see the notes after the results.", "structure": {"cell": {"a": 3.817, "c": 7.659}, "sites": [["Mn", "2a", 0, 0, 0], ["Ir", "2b", 0, 0, 0.5], ["Ir", "4d", 0, 0.5, 0.25]], "relaxed_in": "r²SCAN", "starting_structure": "a calculated one from the Alexandria database"}, "values": {"sites": {"Ir1": {"isomer_shift_mm_per_s": 0.36, "quadrupole_splitting_mm_per_s": -0.73, "Vzz_1e21_V_per_m2": -4.73, "asymmetry": 0, "Vzz_axis": "along c", "contact_hyperfine_field_T": null}, "Ir2": {"isomer_shift_mm_per_s": 0.4, "quadrupole_splitting_mm_per_s": 0.64, "Vzz_1e21_V_per_m2": 4.16, "asymmetry": 0, "Vzz_axis": "along c", "contact_hyperfine_field_T": null}}, "mean_isomer_shift_mm_per_s": 0.39}, "ground_state": {"method": "r²SCAN", "program": "dft", "energy_above_hull_meV_per_atom": 16, "magnetic_order": "antiferromagnetic"}, "notes_on_the_results": {"notes": ["The parameters are for atoms at rest. Velocities are for the γ ray of 73 keV. The splitting has the sign of eQVzz, for the ground level's tabulated quadrupole moment Q of +751 mb (Stone, IAEA, INDC(NDS)-0833, 2021). A site's number counts its element's sites in the structure's order.", "At Ir1 the calculation gives a contact hyperfine field of size 50.4 T.", "At Ir2 the calculation gives a contact hyperfine field of zero.", "By Löwdin's projections in the DFT code, Ir1's d orbitals hold 7.92 electrons, and dxy + dx²−y² − (dxz + dyz)/2 − dz² is +0.07, with z along the axis of Vzz; Ir2's d orbitals hold 7.96 electrons, and dxy + dx²−y² − (dxz + dyz)/2 − dz² is −0.03, with z along the axis of Vzz. These counts move charge from anions to cations, so they compare only between sites with like neighbours, and to about 0.03 electron. A positive imbalance makes Vzz more positive, but uneven p orbitals, which aren't counted, often outweigh it.", "The isomer shift is against Ir metal, from the density at the nucleus by a straight line that is fitted to the measured shifts of 7 sites. So few sites make the known error itself unsure, and five of them are complex ions, which we calculated in salts of our own choice.", "The remaining notes are on the crystal's structure and ground state.", "Learned potentials relaxed some other structures of this formula and put them higher, and DFT didn't calculate them, so one may still be lower."]}, "run_times": {"this_property": ["r²SCAN single point with electric field gradients (8 atoms, 3,584 k-points, spin-polarised): 92 s on 16 vCPUs (Intel Xeon).", "r²SCAN single point with electric field gradients on a coarser k-mesh as a check (8 atoms, 1,690 k-points, spin-polarised): 2.7 min on 4 vCPUs (Intel Xeon).", "r²SCAN single point (8 atoms, 810 k-points, spin-polarised): 36 s on 4 vCPUs (AMD EPYC).", "Together these used 38 vCPU-minutes."]}}